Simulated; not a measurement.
{"formula": "CH3NH3AsO2·H2O", "space_group": "P2_1", "property": "infrared spectrum", "method": {"name": "r²SCAN+rVV10, from the harmonic vibrations at Γ and the Born charges, with the response to a field in r²SCAN", "program": "dft", "known_error": "In our tests of r²SCAN on 200 measured infrared and Raman lines of 41 crystals, half of the frequencies were within 1.6% and nine in ten within 7%, soft ones worst, but no intensity was compared with a measurement."}, "notes": ["By symmetry, the optical modes are 41A + 40B, seen in both Raman and infrared spectra.", "Only a few kinds of bond are examined in naming a mode's motion, so it may also stretch others.", "The lines are at their harmonic, transverse frequencies. Stability away from Γ wasn't calculated. Intensities are areas, averaged over directions and for a mole of the formula as it's written. A relative one has the largest as 100. Brackets give the direction of the field that is absorbed. Only the main shares of the kinetic energy are given.", "Harmonic stretches of bonds to H lie several per cent above the real ones.", "The remaining notes are on the crystal's structure and ground state.", "The gap in r²SCAN+rVV10 is typically 20 to 30% too narrow, by our tests."], "caution": "Some of these results are doubtful; see the notes after them.", "values": {"infrared_active_lines": 81, "strongest_line_cm-1": 2777, "its_intensity_km_per_mol": 2396, "total_intensity_km_per_mol": 11914, "highest_polar_longitudinal_frequency_cm-1": 3384, "lines": [{"frequency_cm-1": 54, "symmetry": "A (∥ b)", "relative_intensity": 0, "raman_active": true, "kinetic_energy": "O 74%, As 16%", "motion": "shifts H₂O groups"}, {"frequency_cm-1": 65, "symmetry": "A (∥ b)", "relative_intensity": 0, "raman_active": true, "kinetic_energy": "O 42%, As 40%"}, {"frequency_cm-1": 71, "symmetry": "B (⊥ b)", "relative_intensity": 0, "raman_active": true, "kinetic_energy": "O 73%"}, {"frequency_cm-1": 94, "symmetry": "B (⊥ b)", "relative_intensity": 1, "raman_active": true, "kinetic_energy": "O 50%, C 21%"}, {"frequency_cm-1": 97, "symmetry": "A (∥ b)", "relative_intensity": 0, "raman_active": true, "kinetic_energy": "O 55%, N 21%"}, {"frequency_cm-1": 105, "symmetry": "B (⊥ b)", "relative_intensity": 0, "raman_active": true, "kinetic_energy": "C 37%, N 30%, H 15%", "motion": "shifts CH₃NH₃ groups"}, {"frequency_cm-1": 111, "symmetry": "A (∥ b)", "relative_intensity": 0, "raman_active": true, "kinetic_energy": "C 33%, N 31%, O 18%", "motion": "shifts CH₃NH₃ groups"}, {"frequency_cm-1": 116, "symmetry": "B (⊥ b)", "relative_intensity": 0, "raman_active": true, "kinetic_energy": "C 32%, O 29%, As 17%"}, {"frequency_cm-1": 125, "symmetry": "A (∥ b)", "relative_intensity": 0, "raman_active": true, "kinetic_energy": "C 54%, H 27%"}, {"frequency_cm-1": 128, "symmetry": "A (∥ b)", "relative_intensity": 0, "raman_active": true, "kinetic_energy": "O 67%", "motion": "shifts H₂O groups"}, {"frequency_cm-1": 136, "symmetry": "A (∥ b)", "relative_intensity": 0, "raman_active": true, "kinetic_energy": "C 48%, H 28%, O 16%"}, {"frequency_cm-1": 150, "symmetry": "B (⊥ b)", "relative_intensity": 0, "raman_active": true, "kinetic_energy": "C 46%, H 23%, O 23%"}, {"frequency_cm-1": 158, "symmetry": "B (⊥ b)", "relative_intensity": 0, "raman_active": true, "kinetic_energy": "O 30%, H 27%, N 18%"}, {"frequency_cm-1": 180, "symmetry": "A (∥ b)", "relative_intensity": 0, "raman_active": true, "kinetic_energy": "As 51%, O 40%"}, {"frequency_cm-1": 193, "symmetry": "B (⊥ b)", "relative_intensity": 0, "raman_active": true, "kinetic_energy": "H 89%", "motion": "turns CH₃NH₃ groups"}, {"frequency_cm-1": 202, "symmetry": "B (⊥ b)", "relative_intensity": 2, "raman_active": true, "kinetic_energy": "O 75%"}, {"frequency_cm-1": 207, "symmetry": "A (∥ b)", "relative_intensity": 0, "raman_active": true, "kinetic_energy": "H 86%", "motion": "turns CH₃NH₃ groups"}, {"frequency_cm-1": 238, "symmetry": "A (∥ b)", "relative_intensity": 0, "raman_active": true, "kinetic_energy": "O 28%, As 28%, N 25%"}, {"frequency_cm-1": 243, "symmetry": "B (⊥ b)", "relative_intensity": 4, "raman_active": true, "kinetic_energy": "N 52%, H 22%"}, {"frequency_cm-1": 243, "symmetry": "A (∥ b)", "relative_intensity": 0, "raman_active": true, "kinetic_energy": "N 49%, O 21%, H 21%"}, {"frequency_cm-1": 248, "symmetry": "A (∥ b)", "relative_intensity": 2, "raman_active": true, "kinetic_energy": "O 56%, N 22%"}, {"frequency_cm-1": 259, "symmetry": "B (⊥ b)", "relative_intensity": 0, "raman_active": true, "kinetic_energy": "As 58%, N 25%"}, {"frequency_cm-1": 332, "symmetry": "B (⊥ b)", "relative_intensity": 1, "raman_active": true, "kinetic_energy": "O 74%"}, {"frequency_cm-1": 348, "symmetry": "A (∥ b)", "relative_intensity": 2, "raman_active": true, "kinetic_energy": "O 87%"}, {"frequency_cm-1": 362, "symmetry": "A (∥ b)", "relative_intensity": 11, "raman_active": true, "kinetic_energy": "O 79%"}, {"frequency_cm-1": 362, "symmetry": "B (⊥ b)", "relative_intensity": 1, "raman_active": true, "kinetic_energy": "O 82%", "motion": "shifts H₂O groups"}, {"frequency_cm-1": 396, "symmetry": "B (⊥ b)", "relative_intensity": 1, "raman_active": true, "kinetic_energy": "O 87%"}, {"frequency_cm-1": 447, "symmetry": "A (∥ b)", "relative_intensity": 5, "raman_active": true, "kinetic_energy": "O 66%, As 33%", "motion": "stretches As–O"}, {"frequency_cm-1": 548, "symmetry": "B (⊥ b)", "relative_intensity": 4, "raman_active": true, "kinetic_energy": "O 85%"}, {"frequency_cm-1": 554, "symmetry": "A (∥ b)", "relative_intensity": 22, "raman_active": true, "kinetic_energy": "O 91%", "motion": "stretches As–O"}, {"frequency_cm-1": 591, "symmetry": "A (∥ b)", "relative_intensity": 1, "raman_active": true, "kinetic_energy": "H 97%", "motion": "bends CH₃NH₃ groups"}, {"frequency_cm-1": 593, "symmetry": "B (⊥ b)", "relative_intensity": 0, "raman_active": true, "kinetic_energy": "H 97%", "motion": "bends CH₃NH₃ groups"}, {"frequency_cm-1": 653, "symmetry": "A (∥ b)", "relative_intensity": 1, "raman_active": true, "kinetic_energy": "H 99%", "motion": "turns H₂O groups"}, {"frequency_cm-1": 670, "symmetry": "B (⊥ b)", "relative_intensity": 24, "raman_active": true, "kinetic_energy": "O 83%", "motion": "stretches As–O"}, {"frequency_cm-1": 755, "symmetry": "A (∥ b)", "relative_intensity": 1, "raman_active": true, "kinetic_energy": "H 87%", "motion": "turns H₂O groups"}, {"frequency_cm-1": 761, "symmetry": "B (⊥ b)", "relative_intensity": 6, "raman_active": true, "kinetic_energy": "H 62%, O 31%", "motion": "turns H₂O groups"}, {"frequency_cm-1": 768, "symmetry": "A (∥ b)", "relative_intensity": 0, "raman_active": true, "kinetic_energy": "O 61%, H 26%", "motion": "stretches As–O"}, {"frequency_cm-1": 777, "symmetry": "B (⊥ b)", "relative_intensity": 0, "raman_active": true, "kinetic_energy": "H 58%, O 37%", "motion": "turns H₂O groups"}, {"frequency_cm-1": 820, "symmetry": "B (⊥ b)", "relative_intensity": 17, "raman_active": true, "kinetic_energy": "H 70%, O 27%", "motion": "turns H₂O groups"}, {"frequency_cm-1": 849, "symmetry": "A (∥ b)", "relative_intensity": 0, "raman_active": true, "kinetic_energy": "H 84%", "motion": "turns H₂O groups"}, {"frequency_cm-1": 928, "symmetry": "B (⊥ b)", "relative_intensity": 1, "raman_active": true, "kinetic_energy": "H 97%", "motion": "turns H₂O groups"}, {"frequency_cm-1": 994, "symmetry": "A (∥ b)", "relative_intensity": 0, "raman_active": true, "kinetic_energy": "H 93%", "motion": "bends CH₃NH₃ groups"}, {"frequency_cm-1": 1001, "symmetry": "B (⊥ b)", "relative_intensity": 2, "raman_active": true, "kinetic_energy": "H 94%", "motion": "bends CH₃NH₃ groups"}, {"frequency_cm-1": 1011, "symmetry": "B (⊥ b)", "relative_intensity": 0, "raman_active": true, "kinetic_energy": "C 43%, N 41%, H 15%", "motion": "stretches C–N"}, {"frequency_cm-1": 1012, "symmetry": "A (∥ b)", "relative_intensity": 0, "raman_active": true, "kinetic_energy": "C 44%, N 41%", "motion": "stretches C–N"}, {"frequency_cm-1": 1016, "symmetry": "B (⊥ b)", "relative_intensity": 0, "raman_active": true, "kinetic_energy": "H 90%", "motion": "bends CH₃NH₃ groups"}, {"frequency_cm-1": 1021, "symmetry": "A (∥ b)", "relative_intensity": 3, "raman_active": true, "kinetic_energy": "H 91%", "motion": "bends CH₃NH₃ groups"}, {"frequency_cm-1": 1324, "symmetry": "A (∥ b)", "relative_intensity": 0, "raman_active": true, "kinetic_energy": "H 73%", "motion": "bends CH₃NH₃ groups"}, {"frequency_cm-1": 1330, "symmetry": "B (⊥ b)", "relative_intensity": 0, "raman_active": true, "kinetic_energy": "H 74%", "motion": "bends CH₃NH₃ groups"}, {"frequency_cm-1": 1338, "symmetry": "A (∥ b)", "relative_intensity": 0, "raman_active": true, "kinetic_energy": "H 75%", "motion": "bends CH₃NH₃ groups"}, {"frequency_cm-1": 1339, "symmetry": "B (⊥ b)", "relative_intensity": 0, "raman_active": true, "kinetic_energy": "H 74%", "motion": "bends CH₃NH₃ groups"}, {"frequency_cm-1": 1456, "symmetry": "A (∥ b)", "relative_intensity": 0, "raman_active": true, "kinetic_energy": "H 86%", "motion": "bends CH₃NH₃ groups"}, {"frequency_cm-1": 1457, "symmetry": "B (⊥ b)", "relative_intensity": 0, "raman_active": true, "kinetic_energy": "H 86%", "motion": "bends CH₃NH₃ groups"}, {"frequency_cm-1": 1494, "symmetry": "A (∥ b)", "relative_intensity": 0, "raman_active": true, "kinetic_energy": "H 97%", "motion": "bends CH₃NH₃ groups"}, {"frequency_cm-1": 1504, "symmetry": "B (⊥ b)", "relative_intensity": 0, "raman_active": true, "kinetic_energy": "H 97%", "motion": "bends CH₃NH₃ groups"}, {"frequency_cm-1": 1509, "symmetry": "B (⊥ b)", "relative_intensity": 0, "raman_active": true, "kinetic_energy": "H 97%", "motion": "bends CH₃NH₃ groups"}, {"frequency_cm-1": 1515, "symmetry": "A (∥ b)", "relative_intensity": 0, "raman_active": true, "kinetic_energy": "H 97%", "motion": "bends CH₃NH₃ groups"}, {"frequency_cm-1": 1574, "symmetry": "B (⊥ b)", "relative_intensity": 1, "raman_active": true, "kinetic_energy": "H 89%", "motion": "bends CH₃NH₃ groups"}, {"frequency_cm-1": 1579, "symmetry": "A (∥ b)", "relative_intensity": 0, "raman_active": true, "kinetic_energy": "H 89%", "motion": "bends CH₃NH₃ groups"}, {"frequency_cm-1": 1663, "symmetry": "A (∥ b)", "relative_intensity": 0, "raman_active": true, "kinetic_energy": "H 97%", "motion": "bends CH₃NH₃ groups"}, {"frequency_cm-1": 1665, "symmetry": "B (⊥ b)", "relative_intensity": 1, "raman_active": true, "kinetic_energy": "H 95%", "motion": "bends H₂O groups"}, {"frequency_cm-1": 1681, "symmetry": "B (⊥ b)", "relative_intensity": 0, "raman_active": true, "kinetic_energy": "H 98%", "motion": "bends CH₃NH₃ groups"}, {"frequency_cm-1": 1686, "symmetry": "A (∥ b)", "relative_intensity": 0, "raman_active": true, "kinetic_energy": "H 97%", "motion": "bends CH₃NH₃ groups"}, {"frequency_cm-1": 1692, "symmetry": "B (⊥ b)", "relative_intensity": 0, "raman_active": true, "kinetic_energy": "H 98%", "motion": "bends CH₃NH₃ groups"}, {"frequency_cm-1": 1692, "symmetry": "A (∥ b)", "relative_intensity": 0, "raman_active": true, "kinetic_energy": "H 97%", "motion": "bends CH₃NH₃ groups"}, {"frequency_cm-1": 2777, "symmetry": "B (⊥ b)", "relative_intensity": 4, "raman_active": true, "kinetic_energy": "H 89%", "motion": "stretches N–H antisymmetrically"}, {"frequency_cm-1": 2777, "symmetry": "A (∥ b)", "relative_intensity": 100, "raman_active": true, "kinetic_energy": "H 89%", "motion": "stretches N–H antisymmetrically"}, {"frequency_cm-1": 2882, "symmetry": "B (⊥ b)", "relative_intensity": 74, "raman_active": true, "kinetic_energy": "H 95%", "motion": "stretches N–H"}, {"frequency_cm-1": 2885, "symmetry": "A (∥ b)", "relative_intensity": 4, "raman_active": true, "kinetic_energy": "H 95%", "motion": "stretches N–H"}, {"frequency_cm-1": 3041, "symmetry": "B (⊥ b)", "relative_intensity": 0, "raman_active": true, "kinetic_energy": "H 97%", "motion": "stretches C–H symmetrically"}, {"frequency_cm-1": 3043, "symmetry": "A (∥ b)", "relative_intensity": 0, "raman_active": true, "kinetic_energy": "H 97%", "motion": "stretches C–H symmetrically"}, {"frequency_cm-1": 3129, "symmetry": "A (∥ b)", "relative_intensity": 0, "raman_active": true, "kinetic_energy": "H 90%", "motion": "stretches C–H antisymmetrically"}, {"frequency_cm-1": 3130, "symmetry": "B (⊥ b)", "relative_intensity": 0, "raman_active": true, "kinetic_energy": "H 90%", "motion": "stretches C–H antisymmetrically"}, {"frequency_cm-1": 3142, "symmetry": "B (⊥ b)", "relative_intensity": 0, "raman_active": true, "kinetic_energy": "H 90%", "motion": "stretches C–H antisymmetrically"}, {"frequency_cm-1": 3142, "symmetry": "A (∥ b)", "relative_intensity": 0, "raman_active": true, "kinetic_energy": "H 90%", "motion": "stretches C–H antisymmetrically"}, {"frequency_cm-1": 3180, "symmetry": "A (∥ b)", "relative_intensity": 45, "raman_active": true, "kinetic_energy": "H 95%", "motion": "stretches O–H"}, {"frequency_cm-1": 3277, "symmetry": "B (⊥ b)", "relative_intensity": 94, "raman_active": true, "kinetic_energy": "H 93%", "motion": "stretches N–H"}, {"frequency_cm-1": 3283, "symmetry": "A (∥ b)", "relative_intensity": 0, "raman_active": true, "kinetic_energy": "H 93%", "motion": "stretches N–H"}, {"frequency_cm-1": 3292, "symmetry": "B (⊥ b)", "relative_intensity": 38, "raman_active": true, "kinetic_energy": "H 93%", "motion": "stretches O–H"}, {"frequency_cm-1": 3353, "symmetry": "A (∥ b)", "relative_intensity": 4, "raman_active": true, "kinetic_energy": "H 93%", "motion": "stretches O–H"}, {"frequency_cm-1": 3372, "symmetry": "B (⊥ b)", "relative_intensity": 10, "raman_active": true, "kinetic_energy": "H 95%", "motion": "stretches O–H"}]}, "structure": {"cell": {"a": 5.411, "b": 4.652, "c": 10.226, "beta": 94.47}, "sites": [["C", "2a", 0.0411, 0, 0.1603], ["H", "2a", 0.1102, 1.0002, 0.3623], ["H", "2a", 0.1212, 0.4986, 0.9097], ["H", "2a", 0.149, 0.1939, 0.1462], ["H", "2a", 0.1491, 0.6806, 0.6899], ["H", "2a", 0.1453, 0.3096, 0.6904], ["H", "2a", 0.1549, 0.8116, 0.145], ["H", "2a", 0.4206, 0.0025, 0.85], ["H", "2a", 0.4989, 0.8283, 0.9804], ["As", "2a", 0.4371, 0.4883, 0.395], ["O", "2a", 0.3004, 0.9944, 0.6877], ["O", "2a", 0.4349, 0.1094, 0.4431], ["O", "2a", 0.4859, 0.5156, 0.0635], ["N", "2a", 0.0415, 0.4964, 0.7048]], "relaxed_in": "r²SCAN+rVV10", "starting_structure": "a measured one from the Crystallography Open Database"}, "ground_state": {"method": "r²SCAN+rVV10", "program": "dft", "energy_above_hull_meV_per_atom": 66, "magnetic_order": "none"}, "notes_on_the_results": {"notes": ["The second strongest line, at 3277 cm⁻¹, is 94% as strong as the strongest, so a small error could make them change places.", "The Born charges, as means over directions and each element's atoms, are 0.24 for C, 0.40 for H, 2.30 for As, −1.63 for O and −0.82 for N. A line's dipole needn't follow from the mean Born charges, since their principal values run from 0.04 to 0.60 for C, from 0.00 to 1.52 for H, from 1.37 to 3.04 for As, from −3.54 to −0.75 for O and from −1.05 to −0.50 for N."]}, "run_times": {"this_property": ["r²SCAN+rVV10 finite-difference Γ-point phonons with their ground state (28 atoms, 40 k-points): 3.9 min on 16 vCPUs (AMD EPYC).", "r²SCAN DFPT permittivity and Born charges with their ground state (28 atoms, 40 k-points, further k-points of its own for the field's response): 8 s on 16 vCPUs (AMD EPYC).", "Together these used 64 vCPU-minutes."]}}